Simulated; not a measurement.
{"formula": "SrCa3Ag4", "space_group": "Pmm2", "property": "electric field gradients and quadrupole couplings", "method": {"name": "r²SCAN", "program": "dft", "known_error": "In our tests on 74 crystals, 83 quadrupole couplings of various elements lay typically 10% from the measured ones, and within 25% four times in five, though small ones can be far off."}, "notes": ["The gradients are for atoms at rest. Vzz is the tensor's principal value of largest size. A coupling is the size of eQVzz/h, for the isotope's tabulated quadrupole moment Q (Stone, IAEA, INDC(NDS)-0833, 2021). A site's number counts its element's sites in the structure's order."], "caution": "Some of these results are doubtful; see the notes after them.", "structure": {"cell": {"a": 4.178, "b": 4.676, "c": 11.474}, "sites": [["Sr", "1a", 0, 0, 0], ["Ca", "1b", 0, 0.5, 0.2919], ["Ca", "1c", 0.5, 0, 0.5037], ["Ca", "1d", 0.5, 0.5, 0.7757], ["Ag", "1a", 0, 0, 0.7104], ["Ag", "1b", 0, 0.5, 0.5686], ["Ag", "1c", 0.5, 0, 0.2255], ["Ag", "1d", 0.5, 0.5, 0.0811]], "relaxed_in": "r²SCAN", "starting_structure": "a calculated one from the Materials Project"}, "values": {"sites": {"Sr": {"Vzz_1e21_V_per_m2": -0.07, "asymmetry": 0.83, "isotope": "87Sr", "quadrupole_coupling_size_MHz": 0.509, "highest_NQR_line_MHz": 0.08}, "Ca1": {"Vzz_1e21_V_per_m2": -0.38, "asymmetry": 0.76, "Vzz_axis": "along a", "isotope": "43Ca", "quadrupole_coupling_size_MHz": 0.371, "highest_NQR_line_MHz": 0.075}, "Ca2": {"Vzz_1e21_V_per_m2": 0.5, "asymmetry": 0.86, "Vzz_axis": "along c (towards a neighbouring Ag)", "isotope": "43Ca", "quadrupole_coupling_size_MHz": 0.49, "highest_NQR_line_MHz": 0.097}, "Ca3": {"Vzz_1e21_V_per_m2": 0.75, "asymmetry": 0.32, "Vzz_axis": "along c (towards a neighbouring Ag)", "isotope": "43Ca", "quadrupole_coupling_size_MHz": 0.742, "highest_NQR_line_MHz": 0.157}, "Ag1": {"Vzz_1e21_V_per_m2": -4.89, "asymmetry": 0.63}, "Ag2": {"Vzz_1e21_V_per_m2": -4.75, "asymmetry": 0.9}, "Ag3": {"Vzz_1e21_V_per_m2": -4.98, "asymmetry": 0.56}, "Ag4": {"Vzz_1e21_V_per_m2": 7.08, "asymmetry": 0.17}}}, "ground_state": {"method": "r²SCAN", "program": "dft", "energy_above_hull_meV_per_atom": 9, "magnetic_order": "none"}, "notes_on_the_results": {"notes": ["At Sr, Ag1, Ag2, Ag3 and Ag4, a coarser mesh of k-points may change the gradient by up to a quarter, or by 0.04 × 10²¹ V/m² where it is small.", "Where the asymmetry is near 1, Vzz's sign and axis say little."]}, "run_times": {"this_property": ["r²SCAN single point with electric field gradients, 2 runs (8 atoms): 19 s (792 k-points) and 21 s (1,680 k-points) on 16 vCPUs (AMD EPYC)."]}}